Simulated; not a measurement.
{"formula": "C12H10N4O6", "space_group": "C2/c", "property": "orbital make-up of the electronic states", "method": {"name": "r²SCAN+rVV10, with Löwdin's projections of the states", "program": "our DFT code", "known_error": "In our tests on 61 crystals, our DFT code and VASP agreed within 0.05 eV on a centre and 1 point on a share nine times in ten, but another choice of orbitals often changes a share by 10 to 60% of itself, and typically moves a centre by 0.1 eV, or by 0.3 for an early metal's d and 0.7 for a metal's p."}, "notes": ["Our DFT code projects the states on free atoms' orbitals, made orthogonal by Löwdin's method, and our own script averages over energy, so counts and shares are approximate.", "A shell's centre is the mean energy of the middle 80% of its filled states, over all its element's atoms, and its marks are the means around their 10% and 90% points. Its count includes its share of the bonds, so a formally empty shell has one too.", "What a shell has below the lowest energy that is counted, as in the 2s bands of N, O and F, is left out, so its count can be short.", "Energies are from the valence-band top, and states are counted down to −12 eV. A shell may have gaps between its marks, so its centre is a mean and needn't be a level. Weight in a distant band can pull a mark far out, and the centre too.", "The shares of the highest filled and the lowest empty state are means over any states that are degenerate with them. Those within 0.3 eV can differ, since a flatter band nearby can outweigh that state.", "The rest of the states lies in shells that aren't named, such as most elements' outer s, or in no orbital, as between the atoms."], "caution": "The crystal's structure or ground state is in some doubt; see the notes after the results.", "values": {"filled_shells": {"C 2p": {"electrons_per_atom": 2.7, "centre_eV": -5.11, "lower_mark_eV": -9.7, "upper_mark_eV": -1.3}, "H 1s": {"electrons_per_atom": 0.7, "centre_eV": -5.27, "lower_mark_eV": -9.5, "upper_mark_eV": -3.2}, "O 2p": {"electrons_per_atom": 4.4, "centre_eV": -3.48, "lower_mark_eV": -8.4, "upper_mark_eV": -0.6}, "N 2p": {"electrons_per_atom": 2.1, "centre_eV": -7.52, "lower_mark_eV": -9.3, "upper_mark_eV": -4.7}}, "shares_within_0.3_eV_of_the_valence_band_top_percent": {"O 2p": 53, "C 2p": 38, "N 2p": 7, "H 1s": 1, "the rest": 1}, "shares_within_0.3_eV_of_the_conduction_band_bottom_percent": {"O 2p": 42, "C 2p": 27, "N 2p": 27, "H 1s": 1, "the rest": 3}, "shares_of_the_highest_filled_state_percent": {"O 2p": 50, "C 2p": 41, "N 2p": 7, "H 1s": 1, "the rest": 1}, "shares_of_the_lowest_empty_state_percent": {"O 2p": 41, "C 2p": 31, "N 2p": 24, "H 1s": 1, "the rest": 3}}, "structure": {"cell": {"a": 12.196, "b": 7.128, "c": 15.109, "beta": 109.29}, "sites": [["C", "8f", 0.0543, 0.0323, 0.2895], ["C", "8f", 0.1368, 0.4709, 0.468], ["C", "8f", 0.1516, 0.0364, 0.9508], ["C", "8f", 0.1605, 0.099, 0.2868], ["C", "8f", 0.2389, 0.4015, 0.6374], ["C", "8f", 0.2436, 0.4702, 0.5523], ["H", "8f", 0.0849, 0.3468, 0.4683], ["H", "8f", 0.0826, 0.4076, 0.9697], ["H", "8f", 0.1379, 0.0887, 0.0135], ["H", "8f", 0.1597, 0.3439, 0.6437], ["H", "8f", 0.1566, 0.4764, 0.4029], ["O", "8f", 0.0407, 0.1057, 0.6181], ["O", "8f", 0.087, 0.2851, 0.1556], ["O", "8f", 0.2431, 0.3404, 0.8171], ["N", "8f", 0.0533, 0.0391, 0.8738], ["N", "8f", 0.1677, 0.186, 0.2013]], "relaxed_in": "r²SCAN+rVV10", "starting_structure": "a measured one from the Crystallography Open Database"}, "ground_state": {"method": "r²SCAN+rVV10", "program": "our DFT code", "energy_above_hull_meV_per_atom": 538, "magnetic_order": "none"}, "notes_on_the_results": {"notes": ["The remaining notes are on the crystal's structure and ground state.", "In our tests on crystals of molecules, so narrow a gap in r²SCAN+rVV10 was typically 25 to 40% narrower than HSE06's, which may itself be too narrow."]}, "run_times": {"this_property": ["Our DFT code, r²SCAN+rVV10 single point with density of states (64 atoms, 5×5×5 k-mesh, 10×10×10 k-mesh for the density of states): 5.8 min on 16 vCPUs (AMD EPYC)."]}}